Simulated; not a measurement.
{"formula": "SrCuZn(PO4)2", "space_group": "P-1", "property": "magnetic ground state among collinear orders", "method": {"name": "r²SCAN+U (U = 3 eV on Cu)", "program": "dft", "known_error": "It can choose the wrong order, or give one to a crystal that really has none, and on three antiferromagnets of divalent Cu in our tests, r²SCAN with a U made the strongest coupling 1.3 to 1.9 times the measured one. Its competing phases and elements may have used one too. Put on one zero, their energies agreed within 0.13 meV per atom in nine of ten, but about one magnetic run in fifty ended in another state."}, "notes": ["The moments are spins alone, and a site's is that within a sphere whose radius is about 0.4 of its atom's shortest bond.", "A label such as O1 counts that element's sites, in the structure's order.", "In our tests on ten oxides and oxychlorides of divalent Cu, the gap in r²SCAN with a U missed measured ones by 0.4 eV on average, and was from 1.0 too narrow to 0.4 too wide."], "caution": "Some of these results are doubtful; see the notes after them.", "values": {"magnetic_order": "antiferromagnetic", "kind_of_order_is_decided_in_this_method": false, "net_moment_μB_per_formula_unit": 0.0, "site_moments_μB": {"Cu": [0.74, -0.74], "O1": [0.05, -0.05], "O2": [0.05, -0.05], "O3": [0.04, -0.04], "O7": [0.05, -0.05]}, "list_of_orders": [{"order": "spins opposed in none of the Cu–Cu pairs at 2.93 Å, all at 4.42 Å, none at 4.57 Å and all at 7.84 Å", "energy_meV_per_magnetic_atom": -0.2}, {"order": "spins opposed in none of the Cu–Cu pairs at 2.93 Å, all at 4.42 Å, none at 4.57 Å and none at 7.84 Å", "energy_meV_per_magnetic_atom": -0.2}, {"order": "spins opposed in all of the Cu–Cu pairs at 2.93 Å, all at 4.42 Å, all at 4.57 Å and none at 7.84 Å", "energy_meV_per_magnetic_atom": -0.2}, {"order": "the ground state's order (spins opposed in all of the Cu–Cu pairs at 2.93 Å, all at 4.42 Å, all at 4.57 Å and all at 7.84 Å)", "energy_meV_per_magnetic_atom": -0.2}, {"order": "parallel spins", "energy_meV_per_magnetic_atom": 0}]}, "structure": {"cell": {"a": 5.551, "b": 6.693, "c": 9.133, "alpha": 109.18, "beta": 102.07, "gamma": 99.44}, "sites": [["Sr", "2i", 0.2452, 0.2005, 0.4408], ["Cu", "2i", 0.1364, 0.8498, 0.0458], ["Zn", "2i", 0.4978, 0.4037, 0.1407], ["P", "2i", 0.1041, 0.5758, 0.2606], ["P", "2i", 0.3411, 0.0244, 0.7983], ["O", "2i", 0.1206, 0.9319, 0.8562], ["O", "2i", 0.1261, 0.4076, 0.1], ["O", "2i", 0.1501, 0.8013, 0.2488], ["O", "2i", 0.1582, 0.4811, 0.71], ["O", "2i", 0.2429, 0.988, 0.6219], ["O", "2i", 0.3168, 0.5627, 0.3914], ["O", "2i", 0.4445, 0.0997, 0.1772], ["O", "2i", 0.463, 0.2696, 0.906]], "relaxed_in": "r²SCAN+U (U = 3 eV on Cu)", "starting_structure": "a calculated one from the Materials Project"}, "ground_state": {"method": "r²SCAN+U", "program": "dft", "energy_above_hull_meV_per_atom": 9}, "notes_on_the_results": {"notes": ["By their coarse meshes of k-points, the list's energies can be several meV off.", "The lowest orders that were compared lie within 1 meV per magnetic atom of each other, so in this method the crystal would order only below about 10 K, if at all, unless other pairs of spins couple more strongly.", "The magnetic order is undecided, since the lowest states are too close to rank with confidence. One of them has a net moment of 1.0 μB per formula unit, and the values are for another. Spins are opposed in all of the Cu–Cu pairs at 2.93 Å. The spins form alternating (0 1 −1) layers, 2.4 to 3.7 Å apart.", "This is the lowest state found from 17 collinear starts. The list's distances and energies, per Cu, are from rougher runs with fewer k-points, on the structure relaxed from parallel spins. With the full k-points, and relaxed only where that promised a gain, this state lies 0.2 meV per Cu below parallel spins. Relaxing this order promised next to no gain, so its structure is the one to which the parallel start relaxed. The order that is lowest in the list has no final run to set against this one, so the pattern of the opposed spins is in doubt. The gap depends on the order: in r²SCAN+U and on the same k-points, another state, with a net moment of 1.0 μB per formula unit, has a gap that is 0.07 eV narrower. The list leaves out further states, from −0.1 up.", "The electrons with a U may settle in several states, and this is the lowest that a search found in this cell."]}}